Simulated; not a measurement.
{"step": "MoF2* → MoF* + F*", "face": "Mo₅Si₃(110)", "about": "Part of a network of reactions for the thermal atomic layer deposition of Mo5Si3 on itself. The slab was cut from the crystal at rev-vdW-DF2's lattice (a = 9.661, c = 4.905 Å), and is 6.8 Å thick, with its lowest 39% of atoms held and Si outermost. In rev-vdW-DF2 it had the lowest surface energy of 18 endings of 3 low-index faces that aren't polar, each in its smallest cell, at chemical potentials midway between those of the film's equilibria with its two neighbouring solids. In rev-vdW-DF2's tests of this slab with Cl, CO and an adatom, a finer k-mesh than the energies' moved an energy of adsorption by up to 0.01 eV (0.7%), a wider cell (where the site was the same) by 0.010 eV (0.5%), and more held layers by 0.11 eV (5.8%), where the percentages are of those energies' mean size.", "method": "Plane-wave PAW DFT in our DFT code. rev-vdW-DF2 made the structures and vibrations, from starts that learned potentials proposed, and r²SCAN+rVV10, optB88-vdW and RPBE are single points on those structures. optB88-vdW is close kin to rev-vdW-DF2, so their agreement shows little, and RPBE has no dispersion, so it binds large fragments too weakly. A star marks what is adsorbed. Each fragment is alone in its cell on a clean face, where a film that grows is crowded and rough. Energies are electronic, with no zero-point energy unless they say so. The slab is Mo30Si24, with its lowest 21 atoms held, in a cell of 1.01 nm² by 22.5 Å, with a dipole correction. Its k-mesh is 2×2 shifted for structures and 3×3 for energies, which are extrapolated from a Gaussian smearing of 0.2 eV. Each energy had a search for lower electronic states. rev-vdW-DF2's also tested for a magnet, and the other methods have spin only where it found one. Wavenumbers are with the slab held still, so by the reduced mass the stretch of a bond to one of its atoms is too low, by up to about half where that atom is much the lighter. Reactants and products are each at their lowest found, and apart, from runs that aren't among those timed here. Atoms count as bonded within 1.22 times the sum of their covalent radii plus 0.1 Å, and hollows of different stacking aren't told apart.", "search": "The learned potential PET-MAD began 18 scans and 40 guesses with the bonds half made, and refined the lowest, which it also tried at 24 other places. Another learned potential climbed from 32 copies of the lowest tops. DFT tried 3 of the lowest paths, and a lower one may exist. Moves between sites and conformers are taken to be faster than the step. One calculator jumped between all these structures, which is the likely cause of any warning on its trajectory's energy.", "known_errors": ["Against 15 barriers of small molecules on Ru, Rh, Ir and NiAl, derived from measurements (three are those of functionals that match molecular beams, one of them RPBE), the mean absolute error was 0.41 eV (46% of the mean size) in rev-vdW-DF2, 0.50 (55%) in r²SCAN+rVV10, 0.35 (39%) in optB88-vdW and 0.16 (18%) in RPBE. On average rev-vdW-DF2 put the 7 from the gas 0.56 eV (77%) too low, the 5 splittings on the surface 0.29 eV (31%) too low and the 3 recombinations 0.28 eV (22%) too high. In rev-vdW-DF2, 29 differences between them of over 0.2 eV (0.87 on average) were 58% off, and 86% had the right sign. So rev-vdW-DF2 missed our pass mark (0.2 eV and 25%, with differences under 50% off and 85% right in sign). RPBE met it. Trends between faces are barely tested. No measured case had a halogen, a precursor or a large ligand, or was on Mo or a silicide.", "In all 26 whole reactions that were checked against tabulated enthalpies (of metal halides, carbonyls and RuO₄), all four methods put the way from the gaseous precursor to the film too far uphill, by a mean 1.6 to 1.9 eV a molecule (47% to 57% of the mean size). Their spread doesn't show this error, and how it's shared among the steps is unknown.", "A random 162 steps were searched again on PET-MAD alone, about three times as hard and from another seed. In rev-vdW-DF2 its top was over 0.1 eV lower (about 14% of a typical barrier) in 24, and that much higher in 11. Only 10 of the lower ones were converged saddles that lead to the products, and those were at most 0.5 eV lower.", "As a test of the program alone, VASP made r²SCAN+rVV10 single points on the same structures for 1099 steps of smaller fragments without spin. Its barriers differed from our DFT code's by a mean 0.004 eV (0.6% of their mean size), and by at most 0.03."], "outcome": "On the lowest proposed path DFT found no saddle, and its start relaxed straight to the products. The top is no stationary point: DFT relaxed it with its reacting coordinates held where PET-MAD's path was highest, and with springs on any other bond within the adsorbate that was about to part.", "top_above_the_reactants_eV": {"rev-vdW-DF2": 0.04, "r²SCAN+rVV10": 0.03, "optB88-vdW": 0.05, "RPBE": 0.03, "range": "0.02 eV, of values near zero (0.02 eV without RPBE)"}, "reaction_energy_eV": {"rev-vdW-DF2": -0.46, "r²SCAN+rVV10": -0.46, "optB88-vdW": -0.43, "RPBE": -0.61, "range": "0.18 eV, 37% of their mean size (0.03 eV without RPBE)", "signs": "agree"}, "rates": {"about": "By transition-state theory, at kT/h over the highest in free energy of the top and the two sides, with no tunnelling, diffusion or count of equivalent paths. Where two fragments meet, a constant is per site, and is to be multiplied by both coverages. The adsorbate's atoms vibrate harmonically on a rigid slab, with imaginary modes and those under 50 cm⁻¹ raised to that, which understates the entropy of what is loosely bound.", "°C": [200, 300, 400], "forward": {"rev-vdW-DF2_zero_point_change_to_the_top_eV": -0.01, "rev-vdW-DF2_prefactor_over_the_top_at_300_°C_per_s": "3.6e+12", "log10_rate_constant_per_s": {"rev-vdW-DF2": [12.3, 12.4, 12.4], "r²SCAN+rVV10": [12.3, 12.4, 12.4], "optB88-vdW": [12.2, 12.3, 12.3], "RPBE": [12.4, 12.4, 12.5], "range": [0.2, 0.1, 0.2], "range_without_RPBE": [0.1, 0.1, 0.1]}}, "backward": {"rev-vdW-DF2_zero_point_change_to_the_top_eV": -0.02, "rev-vdW-DF2_prefactor_over_the_top_at_300_°C_per_s": "2.4e+12", "log10_rate_constant_per_s": {"rev-vdW-DF2": [7.3, 8.2, 8.8], "r²SCAN+rVV10": [7.2, 8.1, 8.8], "optB88-vdW": [7.4, 8.3, 8.9], "RPBE": [5.8, 6.9, 7.8], "range": [1.6, 1.4, 1.1], "range_without_RPBE": [0.2, 0.2, 0.1]}}}, "in_rev-vdW-DF2": {"apart": {"MoF2*": "Mo to 3 Mo and 3 Si; F to 1 Mo", "MoF*": "Mo to 3 Mo and 3 Si", "F*": "F to 1 Si"}, "along_the_path": {"top": {"eV_against_the_top_on_the_structures_mesh": 0.0, "parting_Mo1–F2_Å": 4.2, "bonded": "Mo to 3 Mo and 3 Si; F to 2 Mo and 1 Si"}, "after": {"eV_against_the_top_on_the_structures_mesh": -0.29, "parting_Mo1–F2_Å": 3.04, "bonded": "Mo to 3 Mo and 3 Si; F to 2 Mo"}}, "at_the_top": {"bonds_to_the_slab_Å": {"Mo1–Si(s)": [2.41, 2.43, 2.45], "Mo1–Mo(s)": [3.0, 3.01, 3.02], "F2–Si(s)": [1.8], "F2–Mo(s)": [2.46, 2.48]}, "own_bonds_Å": {"Mo1–F3": 1.87}, "bader_charge_e": -0.81, "bader_charges_e": {"Mo1": 0.66, "F2": -0.86, "F3": -0.61}, "work_function_eV": {"clean": 4.92, "with_it": 5.29}, "d_band_centre_of_the_bonded_atoms_when_clean_eV": -0.34, "largest_move_of_a_slab_atom_Å": 0.17, "wavenumbers_cm-1": "68 87 91 157 177 182 227 370 638", "structure_Å": "Mo1 0.00 0.00 0.83; F2 1.78 -3.78 0.42; F3 -0.38 -0.45 2.60; Mo(s) 0.63 0.62 -2.06; Si(s) -1.06 -1.20 -0.97; Mo(s) -1.88 1.47 -0.98; Mo(s) 1.65 -1.75 -0.99; Si(s) 2.26 0.60 0.11; Si(s) 0.47 2.26 0.06; Si(s) 2.71 -4.60 -0.89; Mo(s) -0.21 -3.83 -1.02"}}, "run_times": ["a search for a fragment's poses with the learned potential PET-MAD (57 atoms): 371 s on 16 vCPUs (Intel Xeon).", "a search for a step's saddles with the learned potential PET-MAD (57 atoms): 1,482 s on 16 vCPUs (AMD EPYC).", "rev-vdW-DF2 search for a saddle and its ends in our DFT code, with the learned potential PET-MAD choosing the steps, 2 runs (57 atoms): 434 to 592 s each on 16 vCPUs (AMD EPYC, Intel Xeon).", "rev-vdW-DF2 relaxation of a slab in our DFT code (54 atoms): 20 s on 16 vCPUs (AMD EPYC).", "rev-vdW-DF2 single point on a slab in our DFT code, with a search for lower electronic states, 3 runs (54 to 57 atoms): 14 to 271 s each on 16 vCPUs (AMD EPYC, Intel Xeon).", "r²SCAN+rVV10 single point on a slab in our DFT code, with a search for lower electronic states, 2 runs (54 to 57 atoms): 105 to 291 s each on 16 vCPUs (Intel Xeon).", "optB88-vdW single point on a slab in our DFT code, with a search for lower electronic states, 2 runs (54 to 57 atoms): 19 to 45 s each on 16 vCPUs (AMD EPYC, Intel Xeon).", "RPBE single point on a slab in our DFT code, with a search for lower electronic states, 2 runs (54 to 57 atoms): 16 to 20 s each on 16 vCPUs (AMD EPYC).", "searches for saddles and their ends with a learned potential, and not DFT (57 atoms): 27 s on one shared H100.", "rev-vdW-DF2 force constants of an adsorbate by finite differences in our DFT code (57 atoms): 172 s on 16 vCPUs (AMD EPYC)."]}